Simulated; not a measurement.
{"formula": "CaLa2Mg", "space_group": "P4mm", "property": "Bader charges", "method": {"name": "r²SCAN, with Bader's analysis of the density", "program": "our DFT code", "known_error": "In our tests on over 100 crystals, our DFT code's and VASP's mean charges of an element differed by 0.01 e in the median, and by about 0.3 e at most, in perchlorates, where our DFT code's match a calculation with all the electrons."}, "notes": ["Sites are numbered by element in the order of the structure's list, and are given only where an element's atoms differ by 0.05 e or more.", "A Bader charge is not an oxidation state: in a salt it's usually smaller, and in an alloy it also counts how the atoms share the space.", "Our own script averages the atoms' charges, and gives any maximum of the density on a bond between two like atoms of a non-metal or metalloid to those atoms.", "Electrons between the atoms, as in an electride, count as an atom's unless the density has a maximum there."], "caution": "The crystal's structure or ground state is in some doubt; see the notes after the results.", "values": {"mean_charges_e": {"Ca": 1.08, "La": -0.04, "Mg": -1.0}, "charges_of_unlike_sites_e": {"La1": 0.28, "La2": -0.36}, "mean_basin_volumes_Å3": {"Ca": 20.6, "La": 41.2, "Mg": 39.5}}, "structure": {"cell": {"a": 3.806, "c": 9.839}, "sites": [["Ca", "1a", 0, 0, 0], ["La", "1a", 0, 0, 0.4452], ["La", "1b", 0.5, 0.5, 0.7027], ["Mg", "1b", 0.5, 0.5, 0.2193]], "relaxed_in": "r²SCAN", "starting_structure": "a calculated one from the Alexandria database"}, "ground_state": {"method": "r²SCAN", "program": "our DFT code", "energy_above_hull_meV_per_atom": 43, "magnetic_order": "antiferromagnetic"}, "notes_on_the_results": {"notes": ["The remaining notes are on the crystal's structure and ground state.", "DFT often gives a metal weak moments that the real one lacks, so this one's may not be real."]}, "run_times": {"this_property": ["Our DFT code, r²SCAN single point with Bader charges, 2 runs (8 atoms, 784 k-points, spin-polarised): 5.0 to 9.7 min each on 16 vCPUs (AMD EPYC)."]}}